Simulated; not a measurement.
{"formula": "BaLaCuO2(BO3)", "space_group": "P4bm", "property": "refractive index and optical absorption", "method": {"name": "r²SCAN by independent particles, moved to HSE06's gap, without excitons, local fields, phonons or spin–orbit coupling", "program": "dft", "known_error": "We have no test on magnets, and in our tests on 54 other crystals with direct gaps over 1.2 eV, it missed the refractive index measured below the gap by 3% on average."}, "notes": ["The onsets share the error of HSE06's gap. In our tests on nine magnetic oxides of copper, HSE06's gap was always wider than the measured one, by 1.4 eV on average.", "The remaining notes are on the crystal's structure and ground state.", "r²SCAN can choose the wrong magnetic order, or give one to a crystal that really has none."], "caution": "Some of these results are doubtful; see the notes after them.", "values": {"refractive_index_at_long_wavelengths": 2.04, "electronic_permittivity": 4.15, "refractive_index_at_589_nm": 2.13, "refractive_index_at_589_nm_by_polarisation": {"across c": 2.24, "along c": 1.89}, "birefringence_at_long_wavelengths": 0.254, "birefringence_at_589_nm": 0.353, "abbe_number": 13, "onset_of_direct_absorption_at_1_per_μm_eV": 3.56, "onset_above_band_gap_eV": 0.78, "onset_of_direct_absorption_at_10_per_μm_eV": 3.6, "direct_absorption_at_589_nm_per_μm": 0, "efficiency_of_an_ideal_solar_cell_0.5_μm_thick_by_direct_absorption_percent": 0.8}, "structure": {"cell": {"a": 5.564, "c": 7.543}, "sites": [["Ba", "2a", 0, 0, 0], ["La", "2a", 0, 0, 0.495], ["Cu", "2b", 0.5, 0, 0.2656], ["B", "2b", 0.5, 0, 0.7664], ["O", "2b", 0.5, 0, 0.9501], ["O", "4c", 0.1541, 0.6541, 0.6789], ["O", "4c", 0.2518, 0.7518, 0.2838]], "relaxed_in": "r²SCAN", "starting_structure": "a measured one from the Crystallography Open Database"}, "ground_state": {"method": "r²SCAN", "program": "dft", "energy_above_hull_meV_per_atom": 0, "magnetic_order": "antiferromagnetic"}, "notes_on_the_results": {"notes": ["Every transition is moved up by 2.28 eV, which makes the least direct gap 3.53 eV, as in HSE06. The band gap in HSE06 is 2.79 eV, and without phonons nothing is absorbed between the two.", "The transition across r²SCAN's least direct gap, at A, is forbidden or nearly so: its Kane energy 2|p|²/m is under 0.01 eV. No transition at that point up to 3.0 eV higher has a mean Kane energy of 1 eV. But absorption is strong just above that gap, so the transition across the least direct gap doesn't describe the edge.", "Some polarisation reaches 1 per μm at 3.56 eV, and at 5.11 eV all of them do, a spread of 1.55 eV. By axis, it is first reached at 3.56 eV across c and 5.11 eV along c.", "Up to 11 eV, the mean ε₂, smoothed, has peaks of 8.1 at 3.7 eV and 0.94 at 5.4 eV.", "Sunlight (AM1.5G) offers 3.2 mA/cm² above the band gap of 2.79 eV, of which a film 500 nm thick on a mirror, with no reflection at its front, absorbs 0.4. With only the radiative loss of a perfect absorber with that gap, a film's efficiency would be 0.8%. That counts only direct absorption. With so indirect a gap a real film also absorbs with a phonon's help, as silicon does, and could be far more efficient. That is as uncertain as the absorption near the edge.", "The shift exceeds the gap that it corrects, so the strength of the absorption near the edge is uncertain. Where that absorption is strong, the index is uncertain too, even at long wavelengths. In a magnet one shift for all transitions is crude, and those within an ion's own shell, which colour many such crystals, are missing. Local fields, which are strong in a molecule or a molecular ion, would lower the index most along its bonds, and can halve the birefringence. r²SCAN misplaces the f levels of La, so the transitions from or to them are unreliable.", "The remaining notes are on the crystal's structure and ground state.", "Without a U, the gap in r²SCAN of a compound with moments on an open d shell can be several times too narrow."]}, "run_times": {"this_property": ["HSE06 single point with band energies (18 atoms, 32 k-points, bands at 1 k-point, spin-polarised): 2.7 min on 16 vCPUs (AMD EPYC).", "r²SCAN single point with independent-particle optics, 2 runs (18 atoms, 245 k-points, spin-polarised): 44 s (1 k-point for the optics, 58 empty bands) and 10 min (86 empty bands) on 16 vCPUs (AMD EPYC).", "Together these used 3.6 vCPU-hours."]}}